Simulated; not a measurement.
{"material": "amorphous SiO₂/largely crystalline HfO₂ with an oxide layer of 50% B and 50% Ba, at 10.9×10¹⁴ cations/cm²", "family": "thinner and thicker dipole layers between amorphous silica and largely crystalline hafnia", "design": {"dopant": "B", "codopant": "Ba", "share": 50, "cations": 12}, "added_cations_1e14_per_cm2": {"B": 5.44, "Ba": 5.44}, "method": "Learned potentials made this structure. NEP89 quenched the two films, and PET-MAD relaxed them, and then, with every mass set to 25 u, melted the middle of the stack at 5000 K, held it at 3200 K for 4.5 ps, cooled it to 1400 K in 9 ps and then to 100 K, and relaxed it. r²SCAN at 500 eV (PAW, Γ point, dipole correction) then relaxed it for up to 12 steps, towards 0.12 eV/Å. Atoms tagged 0 stayed where the potentials put them, and those tagged 2 moved as one body. The undoped stacks' and crystalline oxides' values were calculated beforehand in the DFT code, with the same PAW files. A threshold shift is the vacuum step of a blank, which is the same stack with a layer of HfO₂, less this stack's. The blank's layer has as many cations as this one. What HSE06 adds to the blank is taken from a blank with eight. No cell was tested for whether bonds still join the silica to the hafnia.", "check_against_measurements": "At this dose the method failed its check. With La, Al and Y, mean shifts from the blank were 0.37 V off, where predicting no shift gives 0.29, though the three came out in the measured order. From the stack with no layer, which wasn't the check's zero, they were 0.20 V off. The measured values were interpolated or scaled from other doses, and the other elements and quantities are unchecked at this one. No measured shift was compared for B. No measured shift was compared for Ba.", "limits": "There is no silicon channel, gate metal or fixed charge, and the layer was put at the interface by hand. The potentials have no explicit long-range electrostatics. PET-MAD's energies favour large dipoles more than r²SCAN's do, so it probably exaggerates differences between layers. The slab's free faces can set its gap. The melt's height is fixed by an assumed volume for each oxide, which the added thickness mostly repeats.", "note": "This is one small glass. Its step scatters from glass to glass by 0.6 to 1.2 V, depending on the layer, so only the mean of many is a prediction. A state's shares are as the DFT code divides it among the atoms, and another division would give other shares.", "zero_of_the_shifts": "The blank only adds HfO₂ to HfO₂, which should shift nothing, yet its vacuum step lies 0.41 ± 0.05 V from that of the stack with no layer, for an unknown cause. So the zero of these shifts is unsure by about that much, and those from the blank were mostly more negative than the measured ones.", "threshold_shift_of_all_cells_V": {"mean": -1.171, "standard_error": 0.091, "cells": 126, "mean_from_the_stack_with_no_layer": -0.758}, "r2SCAN": {"vacuum_step_hafnia_less_silica_eV": -0.247, "slab_gap_eV": 4.333, "highest_filled_state_shares": {"Si": 0.0, "O": 0.94, "Hf": 0.06, "Ba": 0.0, "B": 0.0}, "lowest_empty_state_shares": {"Si": 0.17, "O": 0.68, "Hf": 0.05, "Ba": 0.07, "B": 0.03}, "threshold_shift_V": -1.898, "largest_force_left_eV_per_angstrom": 0.41, "dopants": {"B": {"effective_coordination_number": 2.89, "oxygen_bond_angstrom": 1.366, "share_of_its_oxygens_on_Si": 0.65, "share_of_its_oxygens_on_Hf": 0.12}, "Ba": {"effective_coordination_number": 5.55, "oxygen_bond_angstrom": 2.727, "share_of_its_oxygens_on_Si": 0.47, "share_of_its_oxygens_on_Hf": 0.5}}, "Si_O_Si_bridges": 39, "oxygens_on_one_Si": 18, "O_O_bonds": 0}, "structure_from_the_learned_potentials": {"cell_angstrom": [10.5, 10.5, 30.0], "elements": "Si O O Si O O Si O O O O O O O O O O O Si Si O Si O O O O Si Si O O Si O O Si Si O Si O Si Si O O O O Si Si O O O O O O O Si Si O O O Si Si Si O O Si O O O Si O O O Si O Hf Hf O Hf O O O Hf O O Hf O O O O O O Hf Hf Hf O O O O Hf O Hf Hf O O Hf Hf O O Hf O Hf Hf O Hf O Hf O Hf O O O O O Hf O O Hf O O O Hf O O O O O O O O O O O Hf O Hf Ba B O Ba Ba O B B Ba O O O O O O Ba O B O B O Ba O O O B O", "tags": "110110010111001001101111011001000100010100000111100100100011011010001010111222122112212221121211222211121221122221121111221122121121211221221112111111111111111111111111111", "positions_angstrom": [[3.907, 9.88, 11.382], [3.659, 6.589, 9.734], [6.627, 9.704, 5.27], [8.871, 0.142, 10.465], [2.314, 3.889, 21.15], [6.718, 4.893, 7.464], [4.509, 2.993, 8.177], [5.868, 2.961, 9.066], [7.6, 8.615, 7.562], [10.016, 9.526, 10.287], [8.01, 5.785, 12.19], [4.625, 0.565, 12.201], [5.556, 5.339, 5.126], [1.045, 4.351, 5.787], [4.139, 10.003, 9.797], [8.348, 3.036, 8.127], [1.243, 9.675, 5.401], [7.585, 4.751, 9.965], [4.926, 7.249, 10.568], [0.204, 8.68, 6.177], [5.478, 6.112, 11.58], [3.795, 1.185, 15.864], [4.754, 1.025, 14.523], [8.288, 0.966, 14.316], [4.457, 6.346, 7.246], [5.943, 7.798, 9.463], [6.542, 6.044, 12.823], [7.862, 9.688, 6.346], [9.864, 2.401, 6.09], [1.736, 8.494, 9.969], [4.021, 10.445, 8.286], [7.293, 3.114, 5.679], [2.915, 6.08, 5.153], [0.502, 2.053, 9.453], [3.371, 5.82, 8.309], [4.822, 3.277, 6.597], [7.117, 3.914, 8.707], [7.556, 9.878, 9.862], [1.555, 5.878, 6.043], [8.617, 5.838, 10.636], [3.652, 4.265, 8.726], [3.831, 10.454, 5.166], [1.917, 5.953, 7.624], [3.85, 1.557, 8.376], [6.113, 4.17, 6.125], [2.78, 3.415, 14.267], [8.4, 7.267, 9.852], [0.638, 6.52, 16.159], [8.633, 0.554, 12.021], [1.891, 1.73, 6.019], [5.171, 9.845, 7.305], [9.414, 1.511, 9.762], [8.015, 0.734, 6.835], [0.844, 2.901, 6.523], [9.467, 6.545, 16.105], [9.223, 9.119, 5.669], [2.683, 10.059, 7.451], [0.941, 3.118, 8.137], [0.742, 9.534, 9.219], [7.427, 8.39, 9.167], [2.395, 0.167, 5.964], [3.732, 4.761, 14.267], [6.738, 7.438, 13.66], [8.362, 2.306, 6.656], [1.189, 0.601, 9.117], [4.749, 7.971, 5.247], [0.517, 7.113, 5.785], [4.431, 6.442, 5.632], [1.663, 7.439, 12.152], [0.293, 8.938, 7.784], [10.071, 5.282, 10.797], [5.069, 9.499, 5.706], [10.368, 9.178, 19.153], [6.39, 2.228, 20.837], [9.042, 0.444, 19.337], [3.634, 9.202, 23.054], [4.751, 7.453, 23.343], [6.116, 0.45, 24.815], [2.136, 7.823, 19.99], [3.632, 5.707, 23.055], [4.749, 0.452, 23.34], [2.928, 2.588, 15.698], [0.926, 9.199, 16.419], [7.415, 9.196, 24.444], [3.634, 2.204, 23.053], [10.287, 7.422, 21.225], [8.884, 5.699, 23.055], [6.16, 2.196, 22.857], [8.559, 0.446, 24.866], [7.491, 7.497, 21.05], [6.286, 9.189, 20.657], [2.166, 9.2, 24.448], [0.993, 5.578, 20.716], [3.31, 3.954, 24.867], [10.344, 4.001, 21.143], [4.939, 7.437, 21.096], [8.559, 3.945, 24.864], [4.748, 3.955, 23.341], [8.564, 7.448, 24.872], [7.411, 2.196, 24.441], [3.888, 7.255, 19.168], [2.952, 7.492, 17.404], [7.649, 5.976, 19.036], [2.163, 2.202, 24.443], [0.998, 7.741, 17.862], [0.867, 3.953, 24.817], [8.885, 9.196, 23.054], [1.053, 9.31, 20.818], [2.324, 10.226, 18.036], [10.003, 7.448, 23.346], [9.999, 3.948, 23.341], [0.914, 9.191, 22.864], [7.414, 5.697, 24.444], [8.092, 1.257, 17.857], [3.838, 0.619, 19.19], [3.315, 7.455, 24.874], [1.102, 2.202, 20.674], [7.565, 0.6, 20.718], [2.682, 10.497, 15.659], [4.829, 9.164, 19.125], [6.162, 9.194, 22.86], [6.122, 7.448, 24.817], [3.73, 3.934, 19.742], [5.02, 3.986, 21.303], [6.117, 3.951, 24.815], [2.163, 5.703, 24.447], [2.312, 0.375, 20.648], [0.91, 2.196, 22.859], [7.424, 3.834, 20.491], [8.837, 7.452, 19.468], [6.161, 5.698, 22.859], [7.71, 9.173, 19.104], [0.912, 5.696, 22.861], [5.049, 5.541, 19.182], [10.27, 0.446, 21.218], [3.309, 0.454, 24.865], [8.883, 2.195, 23.051], [4.652, 0.924, 17.166], [0.872, 7.447, 24.822], [0.868, 0.452, 24.816], [10.369, 2.018, 19.127], [6.493, 5.666, 20.683], [4.995, 0.411, 21.115], [9.999, 0.447, 23.342], [7.168, 3.826, 17.592], [4.277, 1.349, 13.268], [2.484, 5.435, 19.177], [7.12, 10.154, 16.387], [0.711, 3.85, 17.252], [9.034, 5.013, 16.236], [1.844, 8.48, 11.369], [8.377, 0.093, 13.338], [2.37, 7.705, 14.604], [5.329, 4.274, 15.986], [1.286, 3.807, 13.927], [8.258, 9.212, 13.513], [6.087, 4.861, 13.799], [5.122, 2.333, 19.284], [2.378, 9.707, 11.897], [9.534, 3.128, 12.693], [2.569, 2.388, 19.063], [1.958, 10.014, 16.758], [0.038, 6.205, 18.986], [5.086, 4.628, 14.765], [0.944, 2.719, 10.812], [1.961, 4.95, 11.295], [8.899, 7.278, 14.724], [3.451, 2.423, 13.107], [9.178, 7.627, 17.3], [8.001, 7.96, 13.961], [4.544, 8.403, 11.648]]}, "structure_after_r2SCAN": {"cell_angstrom": [10.5, 10.5, 30.0], "elements": "Si O O Si O O Si O O O O O O O O O O O Si Si O Si O O O O Si Si O O Si O O Si Si O Si O Si Si O O O O Si Si O O O O O O O Si Si O O O Si Si Si O O Si O O O Si O O O Si O Hf Hf O Hf O O O Hf O O Hf O O O O O O Hf Hf Hf O O O O Hf O Hf Hf O O Hf Hf O O Hf O Hf Hf O Hf O Hf O Hf O O O O O Hf O O Hf O O O Hf O O O O O O O O O O O Hf O Hf Ba B O Ba Ba O B B Ba O O O O O O Ba O B O B O Ba O O O B O", "tags": "110110010111001001101111011001000100010100000111100100100011011010001010111222122112212221121211222211121221122221121111221122121121211221221112111111111111111111111111111", "positions_angstrom": [[3.865, 9.907, 11.368], [3.651, 6.609, 9.719], [6.627, 9.704, 5.27], [8.863, 0.176, 10.387], [2.149, 4.503, 20.854], [6.718, 4.893, 7.464], [4.509, 2.993, 8.177], [5.869, 2.959, 9.061], [7.6, 8.615, 7.562], [10.006, 9.546, 10.277], [8.018, 5.814, 12.174], [4.544, 0.633, 12.143], [5.556, 5.339, 5.126], [1.045, 4.351, 5.787], [4.125, 9.994, 9.787], [8.348, 3.036, 8.127], [1.243, 9.675, 5.401], [7.563, 4.76, 9.963], [4.905, 7.285, 10.56], [0.204, 8.68, 6.177], [5.507, 6.148, 11.53], [3.846, 1.515, 15.665], [4.838, 1.436, 14.343], [8.344, 1.193, 14.172], [4.457, 6.346, 7.246], [5.894, 7.862, 9.443], [6.548, 6.084, 12.794], [7.862, 9.688, 6.346], [9.864, 2.401, 6.09], [1.73, 8.502, 9.931], [4.021, 10.445, 8.286], [7.293, 3.114, 5.679], [2.915, 6.08, 5.153], [0.502, 2.054, 9.435], [3.371, 5.82, 8.309], [4.822, 3.277, 6.597], [7.117, 3.914, 8.707], [7.539, 9.91, 9.823], [1.555, 5.878, 6.043], [8.591, 5.868, 10.61], [3.652, 4.265, 8.726], [3.831, 10.454, 5.166], [1.917, 5.953, 7.624], [3.85, 1.557, 8.376], [6.113, 4.17, 6.125], [2.694, 3.582, 14.06], [8.345, 7.297, 9.848], [0.568, 7.0, 15.97], [8.616, 0.692, 11.898], [1.891, 1.73, 6.019], [5.171, 9.845, 7.305], [9.426, 1.477, 9.601], [8.015, 0.734, 6.835], [0.844, 2.901, 6.523], [9.409, 7.049, 15.859], [9.223, 9.119, 5.669], [2.683, 10.059, 7.451], [0.941, 3.118, 8.137], [0.737, 9.554, 9.212], [7.389, 8.418, 9.16], [2.395, 0.167, 5.964], [3.638, 4.92, 13.958], [6.68, 7.482, 13.61], [8.362, 2.306, 6.656], [1.224, 0.608, 9.128], [4.749, 7.971, 5.247], [0.517, 7.113, 5.785], [4.431, 6.442, 5.632], [1.589, 7.452, 12.104], [0.293, 8.938, 7.784], [10.049, 5.325, 10.691], [5.069, 9.499, 5.706], [10.226, 9.805, 18.835], [6.221, 2.863, 20.562], [8.903, 1.063, 19.035], [3.474, 9.836, 22.775], [4.592, 8.088, 23.064], [5.957, 1.085, 24.536], [1.985, 8.546, 19.614], [3.473, 6.342, 22.775], [4.59, 1.087, 23.061], [2.89, 2.85, 15.513], [0.886, 9.715, 16.12], [7.255, 9.83, 24.164], [3.474, 2.839, 22.773], [10.148, 8.065, 20.942], [8.725, 6.334, 22.775], [6.001, 2.831, 22.577], [8.4, 1.081, 24.586], [7.341, 8.125, 20.771], [6.149, 9.822, 20.384], [2.007, 9.835, 24.168], [0.817, 6.175, 20.461], [3.15, 4.589, 24.587], [10.168, 4.624, 20.867], [4.783, 8.056, 20.83], [8.399, 4.579, 24.585], [4.589, 4.59, 23.061], [8.404, 8.083, 24.592], [7.252, 2.83, 24.162], [3.762, 7.885, 18.914], [2.875, 8.109, 17.128], [7.501, 6.592, 18.761], [2.004, 2.837, 24.163], [0.895, 8.308, 17.631], [0.708, 4.588, 24.537], [8.726, 9.83, 22.775], [0.871, 9.938, 20.54], [2.224, 10.933, 17.677], [9.844, 8.082, 23.067], [9.84, 4.582, 23.062], [0.755, 9.826, 22.584], [7.255, 6.332, 24.164], [8.02, 1.816, 17.5], [3.709, 1.247, 18.924], [3.156, 8.089, 24.594], [0.96, 2.813, 20.396], [7.393, 1.242, 20.388], [2.825, 10.765, 15.374], [4.708, 9.78, 18.875], [6.003, 9.829, 22.58], [5.962, 8.083, 24.538], [3.578, 4.578, 19.454], [4.855, 4.619, 21.017], [5.958, 4.586, 24.536], [2.004, 6.338, 24.167], [2.143, 0.992, 20.341], [0.751, 2.831, 22.579], [7.266, 4.456, 20.215], [8.689, 8.058, 19.189], [6.002, 6.333, 22.579], [7.576, 9.783, 18.821], [0.752, 6.331, 22.582], [4.916, 6.166, 18.899], [10.104, 1.07, 20.928], [3.15, 1.089, 24.586], [8.724, 2.83, 22.772], [4.699, 1.358, 16.974], [0.713, 8.082, 24.542], [0.709, 1.087, 24.537], [10.225, 2.65, 18.855], [6.338, 6.289, 20.405], [4.836, 1.05, 20.837], [9.84, 1.082, 23.062], [7.033, 4.4, 17.343], [4.232, 1.55, 13.113], [2.356, 6.134, 18.974], [7.04, 10.503, 16.234], [0.612, 4.283, 16.95], [8.929, 5.53, 15.972], [1.801, 8.486, 11.331], [8.254, 0.307, 13.21], [2.406, 8.078, 14.482], [4.982, 4.85, 15.928], [1.188, 3.963, 13.775], [7.726, 9.521, 13.335], [6.034, 4.93, 13.776], [4.968, 2.968, 18.994], [2.335, 9.717, 11.867], [9.46, 3.213, 12.647], [2.424, 3.022, 18.779], [1.945, 10.497, 16.441], [-0.111, 6.816, 18.738], [4.91, 4.917, 14.646], [0.873, 2.729, 10.803], [1.916, 5.005, 11.231], [8.931, 7.785, 14.439], [3.315, 2.536, 12.915], [9.058, 8.178, 16.997], [7.832, 8.243, 13.793], [4.505, 8.43, 11.649]]}, "run_times": ["melt and quench of 2 cells with the learned potential PET-MAD, 64 runs (171 atoms): 2,115 to 7,243 s each on 4 vCPUs (AMD EPYC, Intel Xeon).", "r²SCAN relaxation, 126 runs (171 atoms): 145 to 894 s each on 16 vCPUs (AMD EPYC, Intel Xeon).", "HSE06 single point, 4 runs (171 atoms): 556 to 896 s each on 16 vCPUs (AMD EPYC, Intel Xeon)."]}